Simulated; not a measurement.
{"formula": "Sr2PbO4", "space_group": "Pbam", "property": "effective masses", "method": {"name": "r²SCAN without spin–orbit coupling or phonons, as the bare bands' conductivity masses, averaged over each edge's carriers at 300 K", "program": "The DFT code and BoltzTraP2 26.3.1", "known_error": "We have no test on bands as narrow as its holes', whose masses depend strongly on the functional, and whose real carriers often hop as small polarons, while in our tests the electrons' masses of 12 semiconductors were 8% off HSE06's."}, "notes": ["A carrier's mass is the harmonic mean over directions.", "The distance to the next band is the least at one k-point, among the states within 0.1 eV of the edge.", "Coordinates of k are in the reciprocal axes of the conventional cell.", "The remaining notes are on the crystal's structure and ground state.", "The gap in r²SCAN is typically 20 to 30% too narrow, by our tests."], "caution": "The crystal's structure or ground state is in some doubt; see the notes after the results.", "structure": {"cell": {"a": 6.168, "b": 10.132, "c": 3.512}, "sites": [["Sr", "4g", 0.0742, 0.3191, 0], ["Pb", "2b", 0, 0, 0.5], ["O", "4g", 0.2247, 0.0508, 0], ["O", "4h", 0.1329, 0.8072, 0.5]], "relaxed_in": "r²SCAN", "starting_structure": "a measured one from the Crystallography Open Database"}, "values": {"electron_mass_mₑ": 0.41, "electron_masses_by_direction_mₑ": {"along c": 0.34, "along a": 0.45, "along b": 0.46}, "electron_density_of_states_mass_mₑ": 0.4, "effective_density_of_conduction_states_at_300_K_per_cm3": 6.5e+18, "conduction_bottom_at": "Γ", "distance_to_the_next_conduction_band_eV": 1.02, "hole_mass_mₑ": 3.6, "hole_masses_by_direction_mₑ": {"along b": 2.3, "along a": 3.9, "along c": 6.8}, "hole_density_of_states_mass_mₑ": 4.7, "effective_density_of_valence_states_at_300_K_per_cm3": 2.5e+20, "valence_top_at": "zone-boundary point k = (0, 0, 0.5)", "distance_to_the_next_valence_band_eV": 0.0}, "ground_state": {"method": "r²SCAN", "program": "dft", "energy_above_hull_meV_per_atom": 0, "magnetic_order": "none"}, "notes_on_the_results": {"notes": ["The remaining notes are on the crystal's structure and ground state.", "Learned potentials relaxed some other structures of this formula and put them higher, and DFT didn't calculate them, so one may still be lower."]}, "run_times": {"this_property": ["r²SCAN single point with band energies (14 atoms, 48 k-points, bands at 54 k-points): 14 s on 4 vCPUs (AMD EPYC).", "r²SCAN single point with band energies, 5 runs (14 atoms, 48 k-points): from 7 s (bands at 248 k-points) to 11 s (bands at 320 k-points) on 16 vCPUs (AMD EPYC), summing to 46 s.", "BoltzTraP2, band interpolation and Boltzmann transport (14 atoms, 8 bands, 619 irreducible k-points): 23 s on 4 vCPUs (AMD EPYC).", "Together these used 15 vCPU-minutes."]}}